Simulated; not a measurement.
{"what": "Modifying a surface, as before an etch: added I, on bare Ag(100)", "coverage": "16 I atoms in the cell, which is 12.0 per nm², or 1 for each (1×1) cell of the unreconstructed face", "series": "The coverage changes, through 1, 4, 8, 12 and 16 in the cell.", "method": "Plane-wave PAW DFT in our DFT code, with a smooth cutoff centred on 570 eV, a Γ-centred 3×3 mesh, a dipole correction, and Gaussian smearing of 0.2 eV, extrapolated to zero. Slabs and gases were relaxed in r²SCAN+rVV10. RPBE and rev-vdW-DF2 are single points on the r²SCAN+rVV10 structures and lattice, and of those only rev-vdW-DF2 has dispersion. The cell keeps the untreated lattice, so a modified layer can be strained. Energies have no zero-point, thermal or spin–orbit terms, and none is a barrier. Each slab's energy had a search for lower electronic states, spin-polarised ones included. Each gas is the lowest of a few shapes, in each functional's own lowest spin, which needn't be the measured ground state.", "starting_surface": "Ag₈₀, over 132.9 Å². The slab was cut from the bulk crystal, with 5 atomic layers. The lowest 2 are held at the bulk's places.", "search": "Basin hopping with short anneals, on the learned potentials PET-MAD-XS and PET-MAD-S (1.6), which have no spin, tried 33,107 structures, with the added atoms on the surface, in its bonds and beneath it. From the lowest, 200 more were tried on another learned potential. The lowest structures on like materials, at a lower coverage (repeated at other sites) and with other added elements were also tried here, first on a learned potential. The surface's own atoms could move, but none was added or lost. A structure didn't count if a molecule had come off, if two like added atoms had bonded, if one lay among the held atoms, or if it stood over 6 Å above the starting top. As that limit had refused lower structures here, a last search of 6,749 more, and then on the other potential, allowed 9 Å. DFT calculated 25 of them and relaxed 12, with PET-MAD-S choosing the optimiser's steps. DFT ranked them without spin, apart from the few that had a search for lower states. The lowest in this cell needn't be the real surface's form, nor one that it can reach.", "known_errors": "This kind's check against measurements passed for structures, and missed for energies and levels. In r²SCAN+rVV10, 25 bond lengths of adatoms on metals, Si and Ge were off by a mean 1.3% (0.03 Å), and the commonest site was right in all 30 layers, though for I on Ni(100) the lowest structure was a rebuilt one, and not the measured overlayer. It overbound H, O, Cl and I on metals by a mean 12% of the bond to the free atom (0.41 eV in 14 cases, against a mark of 8%), and by 28% in the four with a halogen. On those 14, rev-vdW-DF2 erred by 12% and RPBE by 5%. They take the lowest calculated coverage, which can be below the measured one. In r²SCAN+rVV10, eight changes of a work function, ionisation energy or electron affinity were off by a mean 38% (0.51 eV, against a mark of 25%), and 11 of 12 measured signs were right. The largest error was 87% (2.6 eV), for O on diamond, where the search found a rebuilt layer that the real surface needn't have. Against nine measured enthalpies of reactions among main-group gases, the bare electronic energies were off by a mean 2% (0.16 eV) in r²SCAN+rVV10, 8% in RPBE, 5% in rev-vdW-DF2 and 2% in HSE06. Against four of tungsten's fluorides, which also lack spin–orbit coupling, r²SCAN+rVV10 overbound by a mean 7% (0.9 eV). Removal energies haven't been checked against measurements, and aren't etch rates. They can jump by several eV between coverages, with how well the hole heals. Of about 1,600 whose remaining atoms another calculation also reached, a fifth were over 10% lower with the rest in its lowest known form. RPBE's removal energies can be far below the others'. In one test each on Si, TiN and HfO₂, relaxing the slabs in RPBE at its own volume raised them by 1, 5 and 19% (up to 0.65 eV), which closed under a fifth of that difference. A second search, twice as hard and from another seed, ended over 0.05 eV a cell above or below the first in 3 of 78 plain overlayers, and in 33 of 76 rebuilt layers. Those 33 differed by a median 3% of the mean reaction energy (0.04 eV), and four by over 10%. On the same structures and one k-point, VASP differed from our DFT code by a mean 0.7% in both 173 reaction energies (0.01 eV) and 100 removal energies (0.03 eV). Lower structures can still have been missed. A rebuilt layer's shift of levels depends on the structure that its search ended in, which all the methods share. In 76 such layers a second search moved it by a mean 22% (0.24 eV) in r²SCAN+rVV10, and by up to 2 eV, with a change of sign. It moved 78 plain overlayers' shifts by a mean 4%, and seven of those by 0.05 to 0.5 eV.", "lowest_structure_in_r²SCAN+rVV10": "Back bonds broken in the cell: 51. Added atoms that lie beneath a neighbour: 7. Atoms other than H, N, O, S and halogens that lie over 1.2 Å from the starting places that they best match: 8 Ag (up to 6.3 Å; 8 lifted by over 1.5 Å, and at most 5.4). With so many moved, another matching of the atoms could give far fewer broken and new bonds. New bonds among the surface's own atoms: 5 Ag–Ag. The added atoms have parted a group of 8 of its own atoms from the rest, so which atom came from where is unsure.", "reaction_energies_eV (negative is downhill)": [{"reaction": "1/2 I₂(g) → I(surface)", "mean_from_the_starting_surface": {"r²SCAN+rVV10": -1.23, "RPBE": -0.67, "rev-vdW-DF2": -1.02}, "methods_on_its_sign": "they agree", "mean_from_12_to_16_in_the_cell": {"r²SCAN+rVV10": -0.81, "RPBE": -0.37, "rev-vdW-DF2": -0.61}}, {"reaction": "I(g) → I(surface)", "mean_from_the_starting_surface": {"r²SCAN+rVV10": -2.28, "RPBE": -1.66, "rev-vdW-DF2": -2.14}, "methods_on_its_sign": "they agree"}, {"reaction": "HI(g) → I(surface) + 1/2 H₂(g)", "mean_from_the_starting_surface": {"r²SCAN+rVV10": -1.18, "RPBE": -0.63, "rev-vdW-DF2": -1.01}, "methods_on_its_sign": "they agree"}], "taking_off_an_atom": {"about": "The energy to take one atom of the surface into the gas, alone or with ligands from within 5 Å. PET-MAD-S ranked up to 12 unlike atoms that have enough within that reach, mostly with only their own and the nearest others, and DFT relaxed what the easiest of those left behind. That had no further search, so each value is an upper bound on its reaction's energy in this cell. A lone atom was taken from a modified site. Bonds and moves are net changes, since a like atom can drop into the hole. Only these products were tried.", "from_this_surface": [{"leaves_as": "Ag(g)", "its_unpaired_electrons_in_r²SCAN+rVV10": 1, "energy_eV": {"r²SCAN+rVV10": 3.54, "RPBE": 2.49, "rev-vdW-DF2": 2.94}, "methods_on_the_sign": "they agree", "bonds_cut": {"Ag–Ag": 2, "Ag–I": 4}, "net_bonds_gained_by_the_rest": {"Ag–Ag": -1, "Ag–I": -1}, "atoms_tried": 8, "largest_move_of_the_rest_Å": 1.4}, {"leaves_as": "AgI(g)", "its_unpaired_electrons_in_r²SCAN+rVV10": 0, "energy_eV": {"r²SCAN+rVV10": 2.36, "RPBE": 1.1, "rev-vdW-DF2": 1.92}, "methods_on_the_sign": "they agree", "bonds_cut": {"Ag–Ag": 2, "Ag–I": 5}, "net_bonds_gained_by_the_rest": {"Ag–I": 3, "Ag–Ag": -2}, "its_ligands": "It had 1 of its 1 ligand already.", "atoms_tried": 8, "largest_move_of_the_rest_Å": 2.31}], "from_the_starting_surface": [{"leaves_as": "Ag(g)", "its_unpaired_electrons_in_r²SCAN+rVV10": 1, "energy_eV": {"r²SCAN+rVV10": 3.69, "RPBE": 2.36, "rev-vdW-DF2": 3.23}, "methods_on_the_sign": "they agree", "bonds_cut": {"Ag–Ag": 8}, "atoms_tried": 1, "largest_move_of_the_rest_Å": 0.04}]}, "the_modified_layer": {"about": "All in r²SCAN+rVV10, as means over each group. For the surface's own atoms, two numbers are the values before and after the modification. Bonds are judged by distance. A back bond joins two of the starting surface's atoms, other than H and terminal groups, and counts as broken once it's 25% longer or another atom has gone into it. ICOHP (more negative for a stronger covalent bond, and not a bond energy) and the bond order ICOBI come from our DFT code's own, still provisional projection, and compare only between bonds of the same elements. Bader's charges are left out where their basins are in doubt. Löwdin's depend on the projection, and show only trends.", "added_atoms": [{"atoms": "4 I, bonded to 3 Ag", "height_over_those_Å": 1.26, "Bader_charge_e": -0.34, "Löwdin_charge_e": -0.4, "I–Ag": {"length_Å": 2.888, "range_Å": [2.77, 3.13], "ICOHP_eV": -1.02, "ICOBI": 0.21}}, {"atoms": "4 I, bonded to 3 Ag, with at least one of those over 0.6 Å above it", "height_over_those_Å": -0.31, "Bader_charge_e": -0.33, "Löwdin_charge_e": -0.39, "I–Ag": {"length_Å": 2.853, "range_Å": [2.74, 2.96], "ICOHP_eV": -1.1, "ICOBI": 0.22}}, {"atoms": "3 I, bonded to 4 Ag, with at least one of those over 0.6 Å above it", "height_over_those_Å": 0.93, "Bader_charge_e": -0.32, "Löwdin_charge_e": -0.38, "I–Ag": {"length_Å": 2.914, "range_Å": [2.8, 3.01], "ICOHP_eV": -0.9, "ICOBI": 0.17}}, {"atoms": "3 I, bonded to 4 Ag", "height_over_those_Å": 1.37, "Bader_charge_e": -0.31, "Löwdin_charge_e": -0.36, "I–Ag": {"length_Å": 2.969, "range_Å": [2.81, 3.29], "ICOHP_eV": -0.83, "ICOBI": 0.17}}, {"atoms": "1 I, bonded to 5 Ag", "height_over_those_Å": 1.67, "Bader_charge_e": -0.29, "Löwdin_charge_e": -0.36, "I–Ag": {"length_Å": 3.089, "range_Å": [2.91, 3.29], "ICOHP_eV": -0.57, "ICOBI": 0.11}}, {"atoms": "1 I, bonded to 6 Ag", "height_over_those_Å": 1.69, "Bader_charge_e": -0.26, "Löwdin_charge_e": -0.31, "I–Ag": {"length_Å": 3.068, "range_Å": [2.92, 3.15], "ICOHP_eV": -0.55, "ICOBI": 0.1}}], "lowest_and_highest_added_atom_over_the_starting_top_Å": [0.36, 7.09], "mean_distance_to_the_nearest_like_added_atom_Å": {"I": 3.97}, "the_surface's_atoms": [{"atoms": "7 Ag, bonded to 1 I of the added atoms", "rise_Å": -0.01, "Bader_charge_e": [0.02, 0.07], "change_of_Löwdin_charge_e": 0.05, "back_bonds_an_atom": {"before": 12.0, "kept": 9.3, "broken": 2.7}, "kept_back_bonds": {"to": "Ag", "length_Å": [2.881, 2.879], "ICOHP_eV": [-0.6, -0.62], "ICOBI": [0.084, 0.093]}}, {"atoms": "7 Ag, bonded to 2 I of the added atoms", "rise_Å": 0.03, "Bader_charge_e": [-0.01, 0.16], "change_of_Löwdin_charge_e": 0.21, "back_bonds_an_atom": {"before": 9.1, "kept": 6.9, "broken": 2.3}, "kept_back_bonds": {"to": "Ag", "length_Å": [2.872, 2.891], "ICOHP_eV": [-0.61, -0.61], "ICOBI": [0.093, 0.097]}}, {"atoms": "3 Ag, bonded to 3 I of the added atoms", "rise_Å": -0.03, "Bader_charge_e": [-0.02, 0.21], "change_of_Löwdin_charge_e": 0.32, "back_bonds_an_atom": {"before": 8.0, "kept": 6.0, "broken": 2.0}, "kept_back_bonds": {"to": "Ag", "length_Å": [2.866, 2.892], "ICOHP_eV": [-0.62, -0.58], "ICOBI": [0.098, 0.094]}}, {"atoms": "3 lifted Ag, bonded to 3 I of the added atoms", "rise_Å": 5.2, "Bader_charge_e": [-0.02, 0.33], "change_of_Löwdin_charge_e": 0.41, "back_bonds_an_atom": {"before": 8.0, "kept": 1.0, "broken": 7.0, "new": {"Ag": 2.0}}, "kept_back_bonds": {"to": "Ag", "length_Å": [2.882, 2.912], "ICOHP_eV": [-0.77, -0.46], "ICOBI": [0.125, 0.075]}}, {"atoms": "5 lifted Ag, bonded to 4 I of the added atoms", "rise_Å": 4.51, "Bader_charge_e": [-0.02, 0.33], "change_of_Löwdin_charge_e": 0.43, "back_bonds_an_atom": {"before": 8.0, "kept": 1.4, "broken": 6.6, "new": {"Ag": 0.8}}, "kept_back_bonds": {"to": "Ag", "length_Å": [2.882, 2.889], "ICOHP_eV": [-0.77, -0.49], "ICOBI": [0.125, 0.079]}}], "broken_back_bonds_in_the_cell": 51}, "levels_eV": {"work_function_before_and_after": {"r²SCAN+rVV10": [4.28, 5.63], "RPBE": [4.05, 5.31], "rev-vdW-DF2": [4.53, 5.58]}, "its_change": {"r²SCAN+rVV10": 1.35, "RPBE": 1.26, "rev-vdW-DF2": 1.05}}, "other_structures": {"others_that_r²SCAN+rVV10_relaxed_to_within_0.01_to_0.2_eV_a_cell": 3, "some_with_other_sites_or_bonds (which needn't be the next lowest)": [{"r²SCAN+rVV10_energy_above_this_one_eV_a_cell": 0.21, "added_atoms": "5 I bonded to 3 Ag; 4 I bonded to 4 Ag, with at least one of those over 0.6 Å above it; 2 I bonded to 5 Ag, with at least one of those over 0.6 Å above it; 2 I bonded to 6 Ag; 1 I bonded to 2 Ag; 1 I bonded to 3 Ag, with at least one of those over 0.6 Å above it; 1 I bonded to 4 Ag. Broken bonds of the surface's own: 56. New ones: 2."}]}, "structure": {"about": "Relaxed in r²SCAN+rVV10, in Cartesian Å, and without its 48 deepest atoms.", "cell": [[11.53, 0.0, 0.0], [0.0, 11.53, 0.0], [0.0, 0.0, 28.0]], "added": ["I 0.02 3.91 17.21", "I 4.42 5.01 16.16", "I 10.05 10.96 16.00", "I 3.05 0.76 15.63", "I 8.65 6.65 15.59", "I 1.77 7.84 14.33", "I 7.59 2.08 14.22", "I 0.35 3.82 12.97", "I 5.39 6.10 12.31", "I 8.53 8.81 12.22", "I 0.18 11.40 12.00", "I 3.83 2.22 11.77", "I 4.12 10.11 10.56", "I 9.19 4.85 10.56", "I 0.98 7.38 10.48", "I 7.27 1.41 10.48"], "others": ["Ag 0.22 1.62 15.54", "Ag 9.50 3.73 15.30", "Ag 2.17 3.75 15.14", "Ag 11.39 5.90 14.98", "Ag 1.06 10.53 14.74", "Ag 6.81 4.79 14.55", "Ag 10.52 8.60 14.47", "Ag 4.79 2.75 14.45", "Ag 1.36 4.38 10.24", "Ag 1.52 1.54 10.17", "Ag 7.21 7.09 10.17", "Ag 4.34 4.41 10.15", "Ag 10.17 1.51 10.14", "Ag 10.10 9.97 10.11", "Ag 7.12 10.02 10.09", "Ag 4.23 7.26 10.04", "Ag 2.91 2.91 8.17", "Ag 0.05 11.53 8.16", "Ag 2.90 0.03 8.15", "Ag 11.47 5.75 8.15", "Ag 5.77 2.88 8.15", "Ag 8.69 2.91 8.14", "Ag 0.06 2.89 8.12", "Ag 8.70 11.51 8.11", "Ag 2.83 5.74 8.11", "Ag 8.64 8.63 8.10", "Ag 5.78 11.52 8.10", "Ag 5.73 5.74 8.10", "Ag 2.85 8.67 8.08", "Ag 11.50 8.67 8.08", "Ag 5.78 8.60 8.06", "Ag 8.58 5.81 8.03"]}, "run_times": ["r²SCAN+rVV10 relaxation of the starting surface in our DFT code, with other functionals' single points (80 atoms): 1,541 s on 16 vCPUs (AMD EPYC).", "r²SCAN+rVV10 relaxations of a gas in our DFT code, with other functionals' single points, 6 runs (1 to 2 atoms): 29 to 745 s each on 8 vCPUs (AMD EPYC).", "relaxations with the treatment undone, on the learned potential PET-MAD-S (1.6): 24 s on 32 vCPUs (AMD EPYC 9755).", "r²SCAN+rVV10 relaxations of the surfaces that products leave behind, in our DFT code, with other functionals' single points, 2 runs (79 to 94 atoms): 731 to 7,369 s each on 32 vCPUs (AMD EPYC, AMD EPYC 9755).", "basin hopping on the learned potentials PET-MAD-XS and PET-MAD-S (1.6), 3 runs (96 atoms): 1,869 to 2,259 s each on 16 vCPUs (AMD EPYC, Intel Xeon).", "random changes to structures, with no calculation, 2 runs: 5 to 7 s each on 4 vCPUs (AMD EPYC, Intel Xeon).", "relaxations with a learned potential, and not DFT, 4 runs (96 atoms): 2 to 31 s each on one shared H100.", "r²SCAN+rVV10 relaxations of a coverage's candidates in our DFT code, with other functionals' single points, 2 runs (96 atoms): 4,828 to 7,570 s each on 32 vCPUs (Intel Xeon 6975P-C)."]}